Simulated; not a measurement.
{"formula": "SrCuSn2", "space_group": "Cmcm", "property": "phonon spectrum", "method": {"name": "harmonic phonons by finite displacements in r²SCAN", "program": "The DFT code for the forces and phonopy 4.13 for the interpolation, with our own scripts for the force constants and sums", "known_error": "In our tests on crystals that r²SCAN makes metals without moments, the entropy at 298 K was typically 2% from the measured one and at worst 13% too low (13 crystals), the highest optical frequency at Γ, without any longitudinal shift, typically 4% and at worst 14% (14), and the zone's boundary wasn't tested."}, "notes": ["The force constants are from frozen waves at 13 distinct wavevectors, on a superlattice that is at least 12 Å across.", "The electrons are smeared by 0.15 eV, which weakens any anomaly that comes from the Fermi surface.", "The sums over the modes are given whether or not the crystal survives to each temperature, and leave out anharmonicity, thermal expansion and the electrons' part.", "The k-points can move a metal's low modes far: in our tests a denser mesh raised one by half in one metal, and made a large imaginary one real in another.", "An instability that the Fermi surface causes between the calculated wavevectors could be missed, as could a weak one to a uniform strain.", "The Debye temperature is that of a Debye spectrum with the same mean frequency, and can lie far from the usual one, which rests on the sound waves.", "The dispersion's lines are in the reciprocal axes of the conventional cell, and run from Γ up to the wave that doubles the primitive cell. A point with * is interpolated, which is least sure for the lowest branches, and can make a real mode imaginary.", "Wavevectors q are in the reciprocal axes of the conventional cell. After ≡ comes the shortest equivalent one.", "The values leave out spin–orbit coupling."], "structure": {"cell": {"a": 4.616, "b": 19.429, "c": 4.543}, "sites": [["Sr", "4c", 0, 0.1084, 0.25], ["Cu", "4c", 0, 0.3244, 0.25], ["Sn", "4c", 0, 0.4566, 0.25], ["Sn", "4c", 0, 0.7496, 0.25]], "relaxed_in": "r²SCAN", "starting_structure": "a measured one from the Crystallography Open Database"}, "values": {"has_imaginary_modes": false, "highest_frequency_cm-1": 203, "optical_frequencies_at_gamma_cm-1": [43, 58, 60, 61, 70, 92, 97, 99, 101, 106, 112, 116, 123, 126, 137, 142, 150, 161, 177, 186, 203], "frequencies_at_zone_boundary_cm-1": {"q = (1, 0, 0) ≡ (0, 1, 0)": [28, 39, 39, 41, 49, 62, 63, 69, 71, 96, 101, 104, 107, 109, 110, 113, 126, 142, 150, 156, 162, 177, 183, 203], "q = (1/2, 1/2, 1/2)": [43, 43, 70, 70, 75, 75, 89, 89, 92, 92, 100, 100, 105, 105, 126, 126, 132, 132, 146, 146, 165, 165, 195, 195], "q = (1/2, 1/2, 0)": [46, 56, 62, 67, 72, 76, 77, 84, 85, 97, 97, 99, 110, 112, 119, 131, 134, 138, 154, 154, 154, 176, 186, 203], "q = (1, 0, 1/2) ≡ (0, 1, 1/2)": [61, 61, 65, 65, 69, 69, 79, 79, 88, 88, 102, 102, 111, 111, 132, 132, 141, 141, 143, 143, 161, 161, 196, 196], "q = (0, 0, 1/2)": [65, 65, 70, 70, 70, 70, 76, 76, 94, 94, 102, 102, 108, 108, 125, 125, 141, 141, 146, 146, 162, 162, 195, 195]}, "dispersion_cm-1": {"(ζ, 0, 0)": {"ζ = 0": [0, 0, 0, 42, 58, 60, 61, 71, 91, 97, 99, 101, 106, 112, 116, 123, 126, 137, 142, 150, 161, 177, 186, 203], "ζ = 1/4*": [36, 40, 47, 52, 67, 67, 74, 80, 90, 94, 94, 101, 107, 108, 116, 129, 129, 145, 146, 146, 159, 176, 187, 203], "ζ = 1/2": [45, 56, 60, 67, 72, 76, 79, 80, 92, 92, 97, 99, 111, 112, 119, 131, 134, 138, 154, 154, 154, 176, 186, 203], "ζ = 3/4*": [42, 42, 51, 53, 56, 75, 75, 86, 89, 96, 96, 98, 104, 105, 114, 117, 134, 145, 146, 156, 159, 177, 184, 203], "ζ = 1": [28, 39, 39, 41, 49, 62, 63, 69, 71, 96, 101, 104, 107, 109, 110, 113, 126, 142, 150, 156, 162, 177, 183, 203]}, "(0, ζ, 0)": {"ζ = 0": [0, 0, 0, 42, 58, 60, 61, 71, 91, 97, 99, 101, 106, 112, 116, 123, 126, 137, 142, 150, 161, 177, 186, 203], "ζ = 1/4*": [9, 11, 18, 42, 56, 59, 62, 71, 92, 94, 100, 103, 106, 112, 116, 118, 126, 142, 142, 150, 161, 177, 186, 203], "ζ = 1/2": [17, 21, 35, 42, 53, 54, 62, 71, 88, 94, 101, 105, 107, 112, 112, 115, 126, 142, 149, 150, 161, 177, 185, 203], "ζ = 3/4*": [24, 31, 41, 48, 50, 51, 62, 71, 79, 95, 101, 105, 107, 109, 111, 114, 126, 142, 150, 154, 161, 177, 184, 203], "ζ = 1": [28, 39, 39, 41, 49, 62, 63, 69, 71, 96, 101, 104, 107, 109, 110, 113, 126, 142, 150, 156, 162, 177, 183, 203]}, "(0, 0, ζ)": {"ζ = 0": [0, 0, 0, 42, 58, 60, 61, 71, 91, 97, 99, 101, 106, 112, 116, 123, 126, 137, 142, 150, 161, 177, 186, 203], "ζ = 1/8*": [20, 23, 37, 45, 59, 64, 65, 76, 90, 93, 100, 103, 105, 113, 115, 124, 126, 135, 144, 150, 160, 174, 189, 201], "ζ = 1/4*": [39, 45, 51, 62, 65, 72, 72, 78, 88, 94, 101, 103, 106, 111, 111, 129, 129, 135, 149, 149, 157, 170, 192, 198], "ζ = 3/8*": [55, 60, 64, 67, 68, 74, 74, 80, 94, 98, 101, 102, 106, 106, 113, 133, 135, 142, 146, 150, 155, 166, 194, 196], "ζ = 1/2": [65, 65, 70, 70, 70, 70, 76, 76, 94, 94, 102, 102, 108, 108, 125, 125, 141, 141, 146, 146, 162, 162, 195, 195]}}, "density_of_states": {"bin_width_cm-1": 20, "percent_of_modes": [0, 2, 10, 14, 17, 18, 11, 13, 5, 7, 2]}, "mean_frequency_cm-1": 110, "mean_frequency_by_element_cm-1": {"Sr": 99, "Cu": 126, "Sn": 108}, "debye_temperature_of_the_mean_frequency_K": 211, "widest_gap_cm-1": 6, "branch_groups": [{"branches": 22, "range_cm-1": [0, 177], "kinetic_energy_percent": {"Sn": 50, "Sr": 27, "Cu": 23}}, {"branches": 2, "range_cm-1": [183, 203], "kinetic_energy_percent": {"Cu": 52, "Sn": 47}}], "zero_point_energy_meV_per_atom": 20.5, "vibrational_free_energy_meV_per_atom": {"50 K": 19, "100 K": 13, "200 K": -15, "298 K": -54, "600 K": -219, "1000 K": -498}, "vibrational_entropy_J_per_K_mol_atoms": {"50 K": 6.9, "100 K": 18.3, "200 K": 33.6, "298 K": 43.2, "600 K": 60.4, "1000 K": 73.1}, "isochoric_heat_capacity_J_per_K_mol_atoms": {"50 K": 12.2, "100 K": 20.0, "200 K": 23.5, "298 K": 24.3, "600 K": 24.8, "1000 K": 24.9}, "isochoric_specific_heat_at_298_K_J_per_g_K": 0.25, "mean_on_site_force_constant_N_per_m": {"Sr": 54, "Cu": 67, "Sn": 97}, "rms_displacement_along_one_axis_at_298_K_Å": {"Sr": 0.107, "Cu": 0.112, "Sn": 0.105}, "rms_displacement_along_one_axis_at_0_K_Å": {"Sr": 0.046, "Cu": 0.05, "Sn": 0.041}, "rms_displacement_by_axis_at_298_K_Å": {"Sr": {"a": 0.104, "b": 0.111, "c": 0.107}, "Cu": {"a": 0.124, "b": 0.097, "c": 0.113}, "Sn": {"a": 0.13, "b": 0.092, "c": 0.088}}}, "ground_state": {"method": "r²SCAN", "program": "dft", "energy_above_hull_meV_per_atom": 0, "magnetic_order": "none"}, "notes_on_the_results": {"notes": ["The zone's boundary is listed only where a wave doubles the cell. The softest mode there has 68% of its kinetic energy on Sn, 17% on Cu and 15% on Sr, and moves the atoms mostly along a."]}, "run_times": {"this_property": ["r²SCAN single point (8 atoms, 512 k-points): 34 s on 4 vCPUs (AMD EPYC).", "r²SCAN single point, 73 runs: from 16 s (8 atoms, 512 k-points) to 5.8 min (64 atoms, 64 k-points) on 16 vCPUs, summing to 2.8 h.", "phonopy, phonon spectrum and thermal properties from given force constants (8 atoms): 2 s on 4 vCPUs (AMD EPYC).", "phonopy, phonon density of states from given force constants (8 atoms): 2 s on 4 vCPUs (AMD EPYC).", "phonopy, phonon dispersion from given force constants (8 atoms): 2 s on 4 vCPUs (AMD EPYC).", "Together these used 45 vCPU-hours."]}}